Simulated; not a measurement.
{"formula": "BaZnBe2O4", "space_group": "P-62c", "property": "refractive index and optical absorption", "method": {"name": "r²SCAN by independent particles, moved to HSE06's gap, without excitons, local fields, phonons or spin–orbit coupling", "program": "dft", "known_error": "In our tests on 54 crystals with direct gaps over 1.2 eV, it missed the refractive index measured below the gap by 3% on average, while Abbe numbers were about a quarter too high, and absorption near the edge was often only half the measured."}, "notes": ["The remaining notes are on the crystal's structure and ground state.", "The gap in r²SCAN is typically 20 to 30% too narrow, by our tests."], "values": {"refractive_index_at_long_wavelengths": 1.82, "electronic_permittivity": 3.3, "refractive_index_at_589_nm": 1.84, "refractive_index_at_589_nm_by_polarisation": {"across c": 1.86, "along c": 1.82}, "birefringence_at_long_wavelengths": 0.027, "birefringence_at_589_nm": 0.033, "abbe_number": 40, "onset_of_direct_absorption_at_1_per_μm_eV": 4.79, "onset_above_band_gap_eV": 0.41, "onset_of_direct_absorption_at_10_per_μm_eV": 5.33, "direct_absorption_at_589_nm_per_μm": 0, "efficiency_of_an_ideal_solar_cell_0.5_μm_thick_by_direct_absorption_percent": 0.0}, "structure": {"cell": {"a": 4.922, "c": 9.194}, "sites": [["Ba", "2c", "1/3", "2/3", 0.25], ["Zn", "2a", 0, 0, 0], ["Be", "4f", "1/3", "2/3", 0.574], ["O", "2d", "2/3", "1/3", 0.25], ["O", "6g", 0.3806, 0, 0]], "relaxed_in": "r²SCAN", "starting_structure": "a calculated one, made by putting other elements into a structure from the Materials Project or the Crystallography Open Database and relaxing it with the learned potential PET-OMat"}, "ground_state": {"method": "r²SCAN", "program": "dft", "energy_above_hull_meV_per_atom": 41, "magnetic_order": "none"}, "notes_on_the_results": {"notes": ["Every transition is moved up by 1.11 eV, which makes the least direct gap 4.38 eV, as in HSE06. That is also its band gap.", "The transition across r²SCAN's least direct gap, at Γ, is weak: its Kane energy 2|p|²/m is 0.35 eV, as a mean over polarisations (0.53 across c and 0.00 along c). That is summed over the 2 transitions within about 0.03 eV of the lowest. The first transition at that point whose mean Kane energy is 1 eV or more lies 0.47 eV higher.", "Direct absorption that is under 1 per μm, but can still matter in a thick piece, begins at the least direct gap of 4.38 eV.", "Some polarisation reaches 1 per μm at 4.67 eV, and at 5.11 eV all of them do, a spread of 0.45 eV. By axis, it is first reached at 4.67 eV across c and 5.11 eV along c.", "Up to 11 eV, the mean ε₂, smoothed by 0.1 eV, has peaks of 1.9 at 6.2 eV and 3.6 at 9.7 eV.", "The onsets share the error of HSE06's gap. In our tests on crystals other than halides to which it gave 4 to 6 eV, HSE06 missed 14 measured band gaps by 0.4 eV on average, nearly always too narrow, and 28 edges of absorption by as much, either way."]}, "run_times": {"this_property": ["HSE06 single point with band energies (16 atoms, 32 k-points, bands at 1 k-point): 17 s on 16 vCPUs (AMD EPYC).", "r²SCAN single point with independent-particle optics (16 atoms, 108 k-points, 104 bands, k·p interpolation between the k-points): 46 s on 4 vCPUs (Intel Xeon).", "r²SCAN single point with independent-particle optics (16 atoms, 108 k-points, 1 k-point for the optics, 35 empty bands): 20 s on 4 vCPUs (Intel Xeon).", "Together these used 8.9 vCPU-minutes."]}}